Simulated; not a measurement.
{"formula": "Y2CuO4", "space_group": "I4/mmm", "property": "effective masses", "method": {"name": "r²SCAN without spin–orbit coupling or phonons, as the bare bands' conductivity masses, averaged over each edge's carriers at 300 K", "program": "The DFT code and BoltzTraP2 26.3.1", "known_error": "We have no test on magnets, whose masses depend strongly on the functional."}, "notes": ["A carrier's mass is the harmonic mean over directions.", "The distance to the next band is the least at one k-point, among the states within 0.1 eV of the edge.", "The moments are held in their order, which a real crystal may have lost at 300 K. Another order, even of nearly the same energy, can halve or double a heavy mass.", "Values are capped at 50 mₑ. A heavier mass is only rough, and the interpolation's noise can make it far too light.", "The remaining notes are on the crystal's structure and ground state.", "r²SCAN can choose the wrong magnetic order, or give one to a crystal that really has none."], "caution": "Some of these results are doubtful; see the notes after them.", "values": {"electron_mass_mₑ": 0.87, "electron_masses_by_direction_mₑ": {"in the ab plane": 0.58, "along c": "over 50"}, "electron_density_of_states_mass_mₑ": 2.5, "effective_density_of_conduction_states_at_300_K_per_cm3": 1e+20, "distance_to_the_next_conduction_band_of_its_spin_eV": 4.38, "hole_mass_mₑ": 0.48, "hole_masses_by_direction_mₑ": {"in the ab plane": 0.32, "along c": "over 50"}, "hole_density_of_states_mass_mₑ": 2.7, "effective_density_of_valence_states_at_300_K_per_cm3": 1.1e+20, "distance_to_the_next_valence_band_of_its_spin_eV": 0.77}, "structure": {"cell": {"a": 3.845, "c": 11.627}, "sites": [["Y", "4e", 0, 0, 0.3488], ["Cu", "2a", 0, 0, 0], ["O", "4c", 0, 0.5, 0], ["O", "4d", 0, 0.5, 0.25]], "relaxed_in": "r²SCAN", "starting_structure": "a calculated one from the Open Quantum Materials Database"}, "ground_state": {"method": "r²SCAN", "program": "dft", "energy_above_hull_meV_per_atom": 31, "magnetic_order": "antiferromagnetic"}, "notes_on_the_results": {"notes": ["Electrons: 0.58 mₑ in the ab plane and 1500 along c, with a harmonic mean of 0.87. Their density-of-states mass, with all bands and valleys, is 2.55 mₑ. At the edge's own wavevector, the next band of its spin lies 4.85 eV higher. Among the states within 0.1 eV of the edge, that vertical distance falls to about 4.38 eV.", "Holes: 0.32 mₑ in the ab plane and 1300 along c, with a harmonic mean of 0.48. Their density-of-states mass, with all bands and valleys, is 2.70 mₑ. At the edge's own wavevector, the next band of its spin lies 0.87 eV lower. Among the states within 0.1 eV of the edge, that vertical distance falls to about 0.77 eV.", "The gap of these bands, 0.34 eV, is well under HSE06's, 2.57, but HSE06 can overstate the gaps of such compounds, so either may be the nearer.", "The magnetic cell is twice as large as the crystal's primitive cell. That folds the bands, so the next band can be the same one, brought from another wavevector.", "The remaining notes are on the crystal's structure and ground state.", "Another structure of this formula, one from the Materials Project in space group Cmce, lies 11 meV per atom below the crystal.", "Without a U, the gap in r²SCAN of a compound with moments on an open d shell can be several times too narrow."]}, "run_times": {"this_property": ["r²SCAN single point with band energies, 7 runs (14 atoms, 256 k-points, spin-polarised): from 10 s (bands at 1 k-point) to 23 s (bands at 320 k-points) on 16 vCPUs (AMD EPYC), summing to 2.1 min.", "BoltzTraP2, band interpolation and Boltzmann transport (14 atoms, 4 bands, 761 irreducible k-points): 31 s on 4 vCPUs (AMD EPYC).", "Together these used 36 vCPU-minutes."]}}